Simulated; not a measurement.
{"formula": "SrCaMnSe3", "space_group": "Cmcm", "property": "band gap and magnetic moments under pressure", "method": {"name": "r²SCAN+rVV10, from cells of slightly less and more volume with the shape and atoms relaxed, at 0 K", "program": "dft", "known_error": "In our tests of r²SCAN on nine mostly stiff crystals without moments, the gap's dE/d ln V was on average 1.0 eV from the measured one and its dE/dP 7 meV per GPa, though a soft crystal's error per GPa can be many times that, and those tests say nothing of a magnet's slopes."}, "notes": ["The remaining notes are on the crystal's structure and ground state.", "Without a U, the gap in r²SCAN+rVV10 of a compound with moments on an open d shell can be several times too narrow.", "r²SCAN+rVV10 can choose the wrong magnetic order, or give one to a crystal that really has none."], "caution": "Some of these results are doubtful; see the notes after them.", "structure": {"cell": {"a": 4.171, "b": 13.65, "c": 11.002}, "sites": [["Sr", "4c", 0, 0.2458, 0.25], ["Ca", "4a", 0, 0, 0], ["Mn", "4c", 0, 0.5268, 0.25], ["Se", "4c", 0, 0.9198, 0.25], ["Se", "8f", 0, 0.3598, 0.5739]], "relaxed_in": "r²SCAN+rVV10", "starting_structure": "a calculated one from the Open Quantum Materials Database"}, "values": {"gap_slope_with_pressure_meV_per_GPa": -70.9, "gap_slope_with_log_volume_eV": 2.58, "least_direct_gap_slope_with_log_volume_eV": 1.37, "log_moment_slope_with_log_volume": 0.07, "hydrostatic_bulk_modulus_GPa": 36.4}, "ground_state": {"method": "r²SCAN+rVV10", "program": "dft", "energy_above_hull_meV_per_atom": 58, "band_gap_eV": 1.96, "magnetic_order": "antiferromagnetic"}, "notes_on_the_results": {"notes": ["With 2% less and more volume (steps of 0.02 in ln V), and the shape and atoms relaxed, in the same magnetic order, the pressure changes by +0.77 and −0.69 GPa, which is a bulk modulus of 36.4 GPa. Each 1% of volume changes a by 0.18%, b by 0.32% and c by 0.50%.", "The r²SCAN+rVV10 gap changes by −52 meV when squeezed and by +51 meV when stretched, so dE/d ln V is 2.58 eV and dE/dP is −70.9 meV per GPa.", "The least direct gap changes by −28 meV when squeezed and by +27 meV when stretched, so its dE/d ln V is 1.37 eV and its dE/dP is −37.5 meV per GPa.", "The integral of the spin density's size, which is 0.81 μB per atom, changes by −0.15% when squeezed and by +0.14% when stretched, so d ln m/d ln V is 0.07.", "In this method a strain lowers the structure's energy, so it is mechanically unstable, and these results are for it with its symmetry kept."]}, "run_times": {"this_property": ["r²SCAN+rVV10 relaxation in a fixed cell, 9 runs (24 atoms, 72 k-points, spin-polarised): from 42 s (1 step) to 2.2 min (5 steps) on 16 vCPUs (AMD EPYC), summing to 11 min.", "r²SCAN+rVV10 single point with band energies, 3 runs (24 atoms, 72 k-points, spin-polarised): from 42 s (bands at 18 k-points) to 45 s (bands at 19 k-points) on 16 vCPUs (AMD EPYC), summing to 2.2 min.", "Together these used 3.5 vCPU-hours."]}}